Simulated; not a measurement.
{"property": "capture of carriers at a defect's level", "host": "monoclinic HfO₂", "formula": "HfO2", "space_group": "P2_1/c", "defect": "As on a site of O", "symbol": "As_O", "level": "(+2/+1)", "lies_on": "site 2 of O's 2 kinds (3 Hf at a mean 2.08 Å in the crystal)", "series": ["Capture at the levels of As_O in monoclinic HfO₂", "Capture at the (+2/+1) level of As_O in monoclinic HfO₂, alone and with a neighbouring defect", "Capture at the (+2/+1) level of defects on a site of O in monoclinic HfO₂", "Capture at the (+2/+1) level of As on an anion's site, in several hosts"], "method": "Every value is calculated by DFT, and not measured, in our plane-wave PAW DFT code. Each is under its method's name: the screened hybrid HSE06; DD-r²SCAN, which is r²SCAN with a share of 1/ε∞ = 0.22 of unscreened exact exchange; the middle-range hybrid HISS; or plain r²SCAN, whose gap is too narrow. The cell has 144 sites, on r²SCAN's lattice, with one mean-value k-point and smooth cutoffs centred on 510 eV (HSE06 and HISS) and 540 eV (DD-r²SCAN and r²SCAN). Each charge's start came from a search of many sites, shapes and spins in r²SCAN and HSE06. HSE06 relaxed those starts. To find two states that a downhill path joins, one charge's structure is then given the other charge and relaxed. Each method relaxed both states at those spins, and followed each along the line through the minima, with closed shells kept unpolarised. Lower electronic states were searched for at both minima's structures, and not at the other points. The points take a looser SCF tolerance than the default, which moved a test's energy by under 0.2 meV. Where the carrier leaves its orbital on the defect, the difference of the two curves is extended as a straight line. Levels have Kumagai and Oba's correction (Phys. Rev. B 89, 195205), and count from that method's own band edges. The ions beyond the cell are added, as a second vibration that a point charge displaces, to the relaxation energies, Huang–Rhys factors, light, barriers and cross-sections. Cross-sections follow Alkauskas, Yan and Van de Walle (Phys. Rev. B 90, 075202), on each method's anharmonic curves. All take HSE06's electron–phonon coupling with the bands within 26 meV of the edge, uncorrected for the cell's charge, and a point charge's Sommerfeld factor at HSE06's harmonic mean mass. That analysis is by our own code. There is no spin–orbit coupling, dispersion term, vibrational entropy or narrowing of the gap by vibrations.", "lab_check": {"result": "This kind missed most of the marks that were set before it was compared with measurements. Only its levels passed. The figures are HSE06's, mostly for Si, Ge and GaN, and no gate oxide or silicon nitride was checked.", "levels": "Passed in HSE06 and DD-r²SCAN, and missed in the other two. 55 of 57 were found, and missed by 0.13 eV on average (10% of the gap), and by up to 0.67. DD-r²SCAN's missed by 0.13, HISS's by 0.18 and r²SCAN's by 0.28. Differences within a host missed by 0.14 eV, which is 90% of their mean size, though those over 0.2 eV had the right sign in 93% of pairs. The only three in oxides (Ga₂O₃ and ZnO) were all about 0.4 eV too shallow (34 to 71% of their depth). HSE06's gaps of GaN and AlN are 8% too narrow, and the other hybrids' 5 to 16% too wide. Oxides' gaps may be further off.", "relaxation_energies": "Missed. 20 were too large by 0.17 eV on average (53% of the measured mean), as an offset and not a factor, and the other hybrids' were larger still. In GaN about 0.07 eV of that comes from how the measured ones are defined. Changes within a host were good to 28%, and those over 0.1 eV had the right sign in 96% of pairs. Ten phonon energies were 37% too low, largely as they leave out the ions beyond the cell.", "light": "Missed. All 16 energies were too low, by 0.45 eV on average (17%; DD-r²SCAN's missed by 12% and HISS's by 11%) and by up to 1.3 in ZnO, though changes over 0.2 eV within a host all had the right sign. Ten widths in GaN were within 11% on average, but their order was unreliable.", "cross_sections": "Missed badly. 30 of 44 got a value. The 16 that release under three times their relaxation energy were off by a median factor of 10, and by up to 10⁵. The other 14 were off by a median factor of about 6,000, and by up to 10¹⁰ or more, nearly all too low, as were all 7 at attractive centres.", "barriers": "Missed. The cross-sections' own had a value for only 11, which missed by 0.02 eV on average, or as much as their size. Of the 16 classical barriers on the curves, 8 were under 0.1 eV, and the rest were 0.12 to 2.3 eV. So a high barrier or a small cross-section here doesn't show that the real capture is slow."}, "known_error": "A random sample, of 69 levels of 25 defects, was repeated in HSE06 in a cell about twice as large, at one k-point. In gaps over 2 eV the levels moved by 0.3% of the gap on average, the relaxation energies by 1.5% of their mean and the barriers by 5% of theirs. In narrower gaps those were 1.3%, 7% and 27%, the last mostly in a few cases. Cross-sections typically moved under twofold, but at worst by over 10⁵ (in Ge). By the later, fuller set of those repeats, about one in nine distances between the minima, and one in seven Huang–Rhys factors, moved by 10% or more. Searching 26 crossings in all coordinates changed their barriers by about 20% of their mean, and lowered 5 by over 0.1 eV. In a small cell, VASP's HSE06 repeated 172 sums of the two relaxation energies to 0.3% of their mean in the wider gaps, and to 0.5% in the narrower. In one more it ended in another electronic state, and was 55% higher. A barrier that rests on an extended curve is rough. Searching 47 defects again, with three times the random moves, found a state that was over 0.1 eV lower at 5 of their 154 stable charges (3%), all in oxides.", "definitions": "Q is the mass-weighted distance along the straight line from the higher charge's minimum (x = 0) to the lower's (x = 1). A charge's relaxation energy is its energy at the other's structure above its own minimum. Its phonon energy is from the cell's curvature along Q about that minimum, and its Huang–Rhys factor counts the phonons in its relaxation. A barrier on the curves is the least classical energy at which the two states meet, with the carrier at its band's edge. Tunnelling or a crossing off the line can make a real activation energy far lower, and a repulsive centre's field adds to it. Marcus's is (released − λ)²/4λ, for the mean relaxation energy λ, where the two are within twofold. A capture is inverted if it releases more than the final charge's relaxation energy. Light's energies are vertical ones, between the level and that band's edge. They're given where they lie in the gap and both charges keep the carrier on the defect, and don't show that it glows. A width is at half height, for a Gaussian. It takes one vibration along the line for all those in the cell, and so is narrower than they would give wherever soft and stiff ones both take part. A cross-section is for direct capture by many phonons alone, into one final structure, and is the coefficient over √(3kT/m), with the density-of-states mass. It leaves out capture through excited or hydrogen-like states, other vibrations, Auger capture and light, so a real one can be far larger. The carrier is taken to be in its band, though many oxides trap holes by themselves. A host's atom between the sites, with an empty site beside it, has sometimes just swung aside by about 1 Å, with its bonds whole. A small v is a vacancy.", "notes_with_values_in_HSE06_unless_they_name_another_method": ["In this host HSE06 traps a hole with no defect, about 0.11 eV from its band's edge. So a defect binds one only by as much as its level is deeper than that.", "Some of these results are doubtful; see the notes after them."], "band_gap_eV": {"HSE06": 5.72, "DD-r²SCAN": 6.58, "HISS": 6.58, "r²SCAN": 4.59}, "level_above_valence_band_eV": {"HSE06": 2.74, "DD-r²SCAN": 3.19, "HISS": 3.28, "r²SCAN": 2.02}, "distance_between_the_minima_u½Å": {"HSE06": 2.22, "DD-r²SCAN": 2.26, "HISS": 2.25, "r²SCAN": 2.21}, "longest_move_of_an_atom_Å": {"HSE06": 0.16, "DD-r²SCAN": 0.17, "HISS": 0.16, "r²SCAN": 0.16}, "part_of_each_relaxation_energy_from_ions_beyond_the_cell_eV": 0.28, "states": [{"charge": 2, "net_spin_μB": 1, "structure_in_HSE06": "One As lies between the sites, with 2 O at 1.91 to 2.25 Å and 3 Hf at 2.56 to 2.83 Å. A 3-fold site of O is empty, 1.52 Å from the As.", "relaxation_energy_eV": {"HSE06": 0.91, "DD-r²SCAN": 0.94, "HISS": 0.98, "r²SCAN": 0.86}, "phonon_energy_meV": {"HSE06": 33, "DD-r²SCAN": 33, "HISS": 34, "r²SCAN": 32}, "Huang_Rhys_factor": {"HSE06": 23.0, "DD-r²SCAN": 23.0, "HISS": 24.0, "r²SCAN": 22.0}}, {"charge": 1, "net_spin_μB": 0, "structure_in_HSE06": "One As lies between the sites, with 2 O at 2.00 to 2.31 Å and 3 Hf at 2.48 to 2.74 Å. A 3-fold site of O is empty, 1.42 Å from the As.", "relaxation_energy_eV": {"HSE06": 0.94, "DD-r²SCAN": 0.96, "HISS": 1.0, "r²SCAN": 0.89}, "phonon_energy_meV": {"HSE06": 33, "DD-r²SCAN": 34, "HISS": 34, "r²SCAN": 32}, "Huang_Rhys_factor": {"HSE06": 23.0, "DD-r²SCAN": 24.0, "HISS": 24.0, "r²SCAN": 22.0}}], "electron_capture": {"reaction": "As_O(+2) + e⁻ → As_O(+1)", "centre": "attractive", "energy_released_eV": {"HSE06": 2.98, "DD-r²SCAN": 3.39, "HISS": 3.3, "r²SCAN": 2.57}, "Marcus's_barrier_eV": {"HSE06": 1.14, "DD-r²SCAN": 1.56, "HISS": 1.35, "r²SCAN": 0.82}, "emitted_light_eV": {"HSE06": 2.05, "DD-r²SCAN": 2.43, "HISS": 2.3, "r²SCAN": 1.68}, "its_width_at_0_K_eV": {"HSE06": 0.5, "DD-r²SCAN": 0.51, "HISS": 0.52, "r²SCAN": 0.49}, "absorbed_light_that_frees_the_carrier_eV": {"HSE06": 3.9, "DD-r²SCAN": 4.33, "HISS": 4.27, "r²SCAN": 3.43}, "doubts_on_the_cross_section": "In HSE06 the capture releases over three times its relaxation energy, where one vibration gives far too little, and other routes usually take over. An attractive centre often captures much faster through its hydrogen-like states.", "direct_multiphonon_cross_section_at_300_K_cm²": {"HSE06": 9.6e-24, "DD-r²SCAN": "under 1e-24", "HISS": "under 1e-24", "r²SCAN": 3.6e-21}, "in_HSE06": {"coupling_eV_per_u½Å": 0.014, "coupling_taken_at": "As_O(+1)", "Sommerfeld_factor_at_300_K": 21.0, "coefficient_at_300_K_cm³_per_s": 9e-17, "cross_section_cm²": {"150 K": "under 1e-24", "450 K": 1.8e-22}, "its_activation_energy_near_300_K_eV": 0.16}}, "hole_capture": {"reaction": "As_O(+1) + h⁺ → As_O(+2)", "centre": "repulsive", "energy_released_eV": {"HSE06": 2.74, "DD-r²SCAN": 3.19, "HISS": 3.28, "r²SCAN": 2.02}, "Marcus's_barrier_eV": {"HSE06": 0.89, "DD-r²SCAN": 1.31, "HISS": 1.33, "r²SCAN": 0.37}, "emitted_light_eV": {"HSE06": 1.82, "DD-r²SCAN": 2.25, "HISS": 2.3, "r²SCAN": 1.15}, "its_width_at_0_K_eV": {"HSE06": 0.49, "DD-r²SCAN": 0.5, "HISS": 0.51, "r²SCAN": 0.48}, "absorbed_light_that_frees_the_carrier_eV": {"HSE06": 3.67, "DD-r²SCAN": 4.15, "HISS": 4.28, "r²SCAN": 2.9}, "direct_multiphonon_cross_section_at_300_K_cm²": {"HSE06": "under 1e-24", "DD-r²SCAN": "under 1e-24", "HISS": "under 1e-24", "r²SCAN": 1.3e-22}, "in_HSE06": {"coupling_eV_per_u½Å": 0.0057, "coupling_taken_at": "As_O(+2)", "Sommerfeld_factor_at_300_K": 0.0014}}, "agreement_between_methods": {"the_level_lies": {"in the gap's lower half": "HSE06, DD-r²SCAN, HISS and r²SCAN"}, "the_lower_barrier_on_the_curves_is": {"the hole's": "HSE06, DD-r²SCAN and r²SCAN", "the electron's": "HISS"}, "the_electron's_capture_is": {"inverted": "HSE06, DD-r²SCAN, HISS and r²SCAN"}, "the_hole's_capture_is": {"inverted": "HSE06, DD-r²SCAN, HISS and r²SCAN"}, "range_of_λ_among_the_hybrids_as_percent_of_its_mean": 7}, "atoms_in_HSE06": {"orbital_that_takes_the_carrier": "By Löwdin's projections at x = 0.5 and one k-point, which can make like atoms differ, it has 49% on As1 (mostly p), 11% on Hf1 (mostly d) and 8% on Hf3 (mostly d), and 1% on the half of the atoms that is furthest from the defect.", "bonds_and_near_distances_that_change_most_Å_from_+2_to_+1": ["Hf1–As1 2.832 → 2.737", "O1–As1 1.908 → 1.996", "Hf3–As1 2.560 → 2.481", "Hf5–O1 2.210 → 2.140", "O9–Hf6 2.281 → 2.214", "O2–As1 2.251 → 2.311"], "columns": "atom | place at x = 0, in Å from the defect's middle | move to x = 1, in Å | moments at x = 0 and 1, in μB | Bader charges likewise", "nearest_atoms": ["As1 | 0.35 -0.64 -0.20 | -0.08 0.09 -0.03 | 0.46 0.00 | 0.12 -0.35", "O1 | 0.08 -1.94 1.17 | 0.05 0.02 0.05 | 0.06 0.00 | -1.32 -1.32", "O2 | 0.10 -0.14 -2.38 | 0.05 0.11 -0.10 | 0.06 0.00 | -1.34 -1.34", "Hf1 | 1.55 1.83 0.48 | -0.04 -0.05 -0.01 | 0.11 0.00 | 2.66 2.62", "Hf3 | -1.87 -0.95 1.03 | 0.03 -0.02 -0.04 | 0.08 0.00 | 2.61 2.58", "O3 | -2.59 0.22 -0.65 | -0.06 0.00 -0.02 | 0.01 0.00 | -1.42 -1.42", "O4 | 0.58 2.33 -1.32 | -0.01 0.04 -0.01 | 0.01 0.00 | -1.37 -1.37", "Hf4 | 1.89 -1.30 -2.17 | -0.04 0.01 0.02 | 0.01 0.00 | 2.69 2.68", "O6 | -0.79 -0.12 2.64 | -0.01 -0.02 0.03 | 0.01 0.00 | -1.37 -1.38", "O7 | 0.70 -2.94 -1.52 | 0.04 -0.05 -0.03 | 0.04 0.00 | -1.35 -1.36", "O8 | 0.18 3.12 1.21 | 0.00 -0.01 0.00 | 0.00 0.00 | -1.36 -1.36", "O9 | 2.02 0.26 1.84 | 0.05 0.01 0.04 | 0.04 0.00 | -1.41 -1.41", "Hf5 | 0.93 -1.27 3.10 | 0.00 0.00 -0.01 | 0.01 0.00 | 2.78 2.78", "Hf6 | 3.17 1.29 3.52 | 0.00 0.00 0.00 | 0.01 0.00 | 2.78 2.77"]}, "curves_in_HSE06": {"columns": "x | Q in u½Å | the cell's energy in eV above its own minimum, of As_O(+2) | of As_O(+1). Brackets mark a point that the curve leaves out, as one charge's electrons are changing their state there or before it, and a dash one that wasn't obtained.", "points": ["-2.03 | -4.51 | 2.586 | (5.364)", "-1.48 | -3.29 | 1.395 | 3.794", "-0.97 | -2.15 | 0.599 | 2.458", "-0.47 | -1.04 | 0.141 | 1.393", "0.00 | 0.00 | 0.000 | 0.652", "0.25 | 0.55 | 0.040 | 0.368", "0.50 | 1.11 | 0.159 | 0.164", "0.75 | 1.66 | 0.356 | 0.041", "1.00 | 2.22 | 0.631 | 0.000", "1.46 | 3.24 | 1.335 | 0.140", "1.95 | 4.34 | 2.356 | 0.599", "2.46 | 5.46 | 3.666 | 1.398", "3.00 | 6.65 | (5.279) | 2.596"]}, "host_crystal": {"primitive_cell_Å": ["5.1136 0.0000 -0.0068", "0.0000 5.1816 0.0000", "-0.8647 0.0000 5.2237"], "supercell_matrix": [[-1, 2, -1], [1, 2, 1], [2, -1, -1]], "nearest_image_Å": 12.4, "means_over_directions_in_r²SCAN": {"optical_permittivity": 4.55, "static_permittivity": 17.6, "mean_longitudinal_optical_phonon_meV": 83}, "masses_of_one_band_and_valley_in_HSE06": {"electron": {"density_of_states": 1.6, "harmonic_mean": 1.3}, "hole": {"density_of_states": 3.1, "harmonic_mean": 2.7}}}, "notes_on_the_results": {"notes_with_values_in_HSE06_unless_they_name_another_method": ["In As_O(+2), As has left its site.", "As_O(+2) is never the lowest charge (a negative U), by at least 0.30 eV: +3 and +1 are equal at 3.01 eV from the valence band's edge, though their lowest states and its own aren't all on one kind of site.", "This As_O(+1) lies 0.03 eV above the lowest that was found at that charge. The level between the two charges' lowest states is at 2.71 eV from the valence band's edge.", "In As_O(+1), As has left its site."]}, "run_times": ["HSE06 relaxation and search for lower electronic states in our DFT code, 3 runs (144 atoms): 27 to 36 s each on one H200.", "HSE06 in our DFT code: both charges' relaxations, the points of both curves, and the searches for lower electronic states (144 atoms): 262 s on one H200.", "HSE06 relaxation of the perfect supercell, and band edges in the primitive cell, in our DFT code (144 atoms): 19 s on one H200.", "HSE06 electron–phonon couplings with the band edges in our DFT code (144 atoms): 142 s on one H200.", "DD-r²SCAN in our DFT code: both charges' relaxations, the points of both curves, and the searches for lower electronic states (144 atoms): 309 s on one H200.", "DD-r²SCAN relaxation of the perfect supercell, and band edges in the primitive cell, in our DFT code (144 atoms): 17 s on one H200.", "HISS in our DFT code: both charges' relaxations, the points of both curves, and the searches for lower electronic states (144 atoms): 325 s on one H200.", "HISS relaxation of the perfect supercell, and band edges in the primitive cell, in our DFT code (144 atoms): 49 s on one H200.", "r²SCAN in our DFT code: both charges' relaxations, the points of both curves, and the searches for lower electronic states (144 atoms): 1,100 s on 32 vCPUs (AMD EPYC).", "r²SCAN relaxation of the perfect supercell, and band edges in the primitive cell, in our DFT code (144 atoms): 20 s on 32 vCPUs (AMD EPYC)."]}